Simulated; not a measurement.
{"formula": "Mg7In2Al2", "space_group": "C2/m", "property": "plasma frequency and Fermi velocity", "method": {"name": "r²SCAN", "program": "The DFT code and BoltzTraP2 26.3.1", "known_error": "In our tests on 28 metals, its plasma frequencies missed the measured ones by 13% in the median and were mostly too high, most of all in the magnets Fe and FeSn, at 1.7 and 2.6 times the measured."}, "notes": ["BoltzTraP2 interpolated the bands from 15019 irreducible k-points. The sums over the Fermi surface are at 300 K, without spin–orbit coupling. The plasma frequency is Drude's, unscreened. All electrons are taken to have one mean free path λ, which isn't calculated. Correlations that make electrons heavier are left out."], "structure": {"cell": {"a": 7.568, "b": 8.335, "c": 7.928, "beta": 103.86}, "sites": [["Mg", "2a", 0, 0, 0], ["Mg", "4i", 0.1419, 0, 0.4061], ["Mg", "8j", 0.2407, 0.3161, 0.2107], ["In", "4i", 0.3922, 0, 0.151], ["Al", "4h", 0, 0.3274, 0.5]], "relaxed_in": "r²SCAN", "starting_structure": "a calculated one from the Alexandria database"}, "values": {"plasma_frequency_eV": 6.02, "rms_fermi_velocity_1e5_m_per_s": 9.16, "resistivity_times_mean_free_path_1e-16_ohm_m2": 13.3, "lowest_plasma_frequency_eV": 5.58, "highest_plasma_frequency_eV": 6.73, "resistivity_times_mean_free_path_along_best_axis_1e-16_ohm_m2": 11.0, "resistivity_times_mean_free_path_along_worst_axis_1e-16_ohm_m2": 14.9}, "ground_state": {"method": "r²SCAN", "program": "dft", "energy_above_hull_meV_per_atom": 102, "magnetic_order": "none"}, "notes_on_the_results": {"notes": ["The plasma frequency is 6.73 eV normal to the ab plane, 5.68 along a and 5.58 along b, with a root mean square of 6.02. On their own k-mesh, these sums have 0.37 states per eV and atom at the Fermi level.", "The resistivity times λ is 11.0 × 10⁻¹⁶ Ω m² normal to the ab plane, 14.8 along a and 14.9 along b, with a harmonic mean of 13.3."]}, "run_times": {"this_property": ["r²SCAN single point with band energies, 17 runs (11 atoms, 192 k-points): from 10 s (bands at 88 k-points) to 56 s (bands at 2,472 k-points) on 16 vCPUs (AMD EPYC), summing to 9.3 min.", "BoltzTraP2, band interpolation and Boltzmann transport, 4 runs (11 atoms, 6 bands): from 8 s (88 irreducible k-points) to 32 s (1,845 irreducible k-points) on 4 vCPUs (AMD EPYC), summing to 62 s.", "BoltzTraP2, band interpolation and Boltzmann transport, 2 runs (11 atoms, 6 bands): 82 s (4,945 irreducible k-points) and 12 min (15,019 irreducible k-points) on 32 vCPUs.", "Together these used 9.6 vCPU-hours."]}}